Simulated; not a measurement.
{"formula": "Tb2MnGa6", "space_group": "Fm-3m", "property": "orbital make-up of the electronic states", "method": {"name": "r²SCAN, with Löwdin's projections of the states", "program": "our DFT code", "known_error": "In our tests on 61 crystals, our DFT code and VASP agreed within 0.05 eV on a centre and 1 point on a share nine times in ten, but another choice of orbitals often changes a share by 10 to 60% of itself, and typically moves a centre by 0.1 eV, or by 0.3 for an early metal's d and 0.7 for a metal's p."}, "notes": ["Our DFT code projects the states on free atoms' orbitals, made orthogonal by Löwdin's method, and our own script averages over energy, so counts and shares are approximate.", "A shell's centre is the mean energy of the middle 80% of its filled states, over all its element's atoms, and its marks are the means around their 10% and 90% points. Its count includes its share of the bonds, so a formally empty shell has one too.", "Energies are from the Fermi level, and states are counted down to −12 eV, or −17 for Tb 5d, Ga 4s and Ga 4p. A shell may have gaps between its marks, so its centre is a mean and needn't be a level. Weight in a distant band can pull a mark far out, and the centre too.", "Densities of states are of both spins, and are converged to about 5%, except beside narrow peaks and in dips. Those at the Fermi level are averaged over about 0.1 eV, so beside a steep edge they take in its tail.", "The rest of the states lies in shells that aren't named, such as most elements' outer s, or in no orbital, as between the atoms. Most metals' empty p shells aren't projected on, so their neighbours' counts and shares take in part of that weight.", "The d shell of Tb is wide enough to take in part of the neighbours' states, so its weight in the filled states and at the Fermi level can be too high.", "The remaining notes are on the crystal's structure and ground state.", "Tb is calculated as trivalent, with its 4f electrons held in the core, so their moment and levels are left out. Its PAW file is pslibrary's, regenerated with an added f projector that was set by agreement with VASP.", "r²SCAN can give a metal moments that are too large, or that the real one lacks, and can choose the wrong order."], "values": {"filled_shells": {"Tb 5d": {"electrons_per_atom": 2.3, "centre_eV": -2.71, "lower_mark_eV": -6.9, "upper_mark_eV": -0.6}, "Mn 3d": {"electrons_per_atom": 5.8, "centre_eV": -2.57, "lower_mark_eV": -3.9, "upper_mark_eV": -0.9}, "Ga 4s": {"electrons_per_atom": 1.1, "centre_eV": -6.53, "lower_mark_eV": -10.3, "upper_mark_eV": -3.0}, "Ga 4p": {"electrons_per_atom": 2.1, "centre_eV": -3.34, "lower_mark_eV": -8.1, "upper_mark_eV": -1.0}}, "states_at_the_fermi_level_per_eV_per_atom": 0.24, "mean_states_per_eV_per_atom_in_ranges_from_the_fermi_level": {"−1.5 to 0 eV": 0.43, "−0.3 to 0 eV": 0.25, "0 to 0.3 eV": 0.24, "0 to 1.5 eV": 0.35}, "shares_at_the_fermi_level_percent": {"Ga 4p": 41, "Tb 5d": 32, "Mn 3d": 17, "Ga 4s": 6, "the rest": 4}, "states_at_the_fermi_level_per_eV_per_atom_of_its_element": {"Tb 5d": 0.35, "Mn 3d": 0.38, "Ga 4s": 0.022, "Ga 4p": 0.15}}, "structure": {"cell": {"a": 8.72}, "sites": [["Tb", "8c", 0.25, 0.25, 0.25], ["Mn", "4a", 0, 0, 0], ["Ga", "24e", 0.2833, 0, 0]], "relaxed_in": "r²SCAN", "starting_structure": "a calculated one from the Materials Project"}, "ground_state": {"method": "r²SCAN", "program": "our DFT code", "energy_above_hull_meV_per_atom": 0, "magnetic_order_without_4f_moments": "ferromagnetic"}, "notes_on_the_results": {"notes": ["Within 1.5 eV of the Fermi level the density of states, per eV and atom and averaged over about 0.1 eV, is highest (0.76) at −1.45 eV. It stays above half of that from −2.73 to −0.63 eV. Within 1.5 eV of the Fermi level it is lowest (0.23) at +0.20 eV."]}, "run_times": {"this_property": ["Our DFT code, r²SCAN single point with density of states (9 atoms, 7×7×7 k-mesh, 13×13×13 k-mesh for the density of states, spin-polarised): 16 s on 16 vCPUs (AMD EPYC)."]}}